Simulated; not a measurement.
{"formula": "La5CuBi3", "space_group": "P6_3/mcm", "property": "plasma frequency and Fermi velocity", "method": {"name": "r²SCAN+rVV10", "program": "The DFT code and BoltzTraP2 26.3.1", "known_error": "In our tests on 28 metals, its plasma frequencies missed the measured ones by 13% in the median and were mostly too high, most of all in the magnets Fe and FeSn, at 1.7 and 2.6 times the measured."}, "notes": ["BoltzTraP2 interpolated the bands from 560 irreducible k-points. The sums over the Fermi surface are at 300 K, without spin–orbit coupling. The plasma frequency is Drude's, unscreened. All electrons are taken to have one mean free path λ, which isn't calculated. Correlations that make electrons heavier are left out.", "These are the figures of the magnetic order that is given, and can change much with that order."], "caution": "The crystal's structure or ground state is in some doubt; see the notes after the results.", "values": {"plasma_frequency_eV": 2.27, "rms_fermi_velocity_1e5_m_per_s": 2.76, "resistivity_times_mean_free_path_1e-16_ohm_m2": 29.3, "lowest_plasma_frequency_eV": 1.59, "highest_plasma_frequency_eV": 3.23, "resistivity_times_mean_free_path_along_best_axis_1e-16_ohm_m2": 15.7, "resistivity_times_mean_free_path_along_worst_axis_1e-16_ohm_m2": 51.2, "spin_polarisation_of_current_percent": 28}, "structure": {"cell": {"a": 9.789, "c": 6.744}, "sites": [["La", "4d", "1/3", "2/3", 0], ["La", "6g", 0.2552, 0, 0.25], ["Cu", "2b", 0, 0, 0], ["Bi", "6g", 0.6157, 0, 0.25]], "relaxed_in": "r²SCAN+rVV10", "starting_structure": "a calculated one from the Materials Project"}, "ground_state": {"method": "r²SCAN+rVV10", "program": "dft", "energy_above_hull_meV_per_atom": 29, "magnetic_order": "ferromagnetic"}, "notes_on_the_results": {"notes": ["The plasma frequency is 1.59 eV in the ab plane and 3.23 along c, with a root mean square of 2.27.", "The resistivity times λ is 51.2 × 10⁻¹⁶ Ω m² in the ab plane and 15.7 along c, with a harmonic mean of 29.3.", "The mean plasma frequency is 1.82 eV for the majority spin and 1.36 eV for the minority spin, which add in squares. In these sums the two spins have 0.42 and 0.39 states per eV and atom, with root-mean-square velocities of 3.06 and 2.38 × 10⁵ m/s. With one relaxation time, the current's spin polarisation is 28%, in favour of the majority spin.", "The remaining notes are on the crystal's structure and ground state.", "DFT often gives a metal weak moments that the real one lacks, so this one's may not be real."]}, "run_times": {"this_property": ["r²SCAN+rVV10 single point with band energies, 10 runs (18 atoms, 200 k-points, spin-polarised): from 53 s (bands at 48 k-points) to 2.6 min (bands at 320 k-points) on 16 vCPUs (AMD EPYC), summing to 20 min.", "BoltzTraP2, band interpolation and Boltzmann transport, 5 runs (18 atoms): from 4 s (21 bands, 20 irreducible k-points) to 13 s (22 bands, 560 irreducible k-points) on 4 vCPUs (AMD EPYC), summing to 34 s.", "Together these used 5.4 vCPU-hours."]}}